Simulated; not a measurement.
{"series": "Wet etching by H₃PO₄, with 3 further water molecules: Si–CH₃, with OH or OSiH₃ on the centre", "what_changes": "the number of OSiH₃ groups on the centre", "about": "These values are gathered from the members' own records, and the series may have further members that aren't given here. A pair of members is compared in the methods that have both. The methods disagree on it if two put it in opposite orders, each by more than any stated margin, and it's otherwise too close to tell if one is within that margin. Signs are counted likewise. A percentage is null where the mean size is within the margin. Agreement between methods doesn't show that they're right.", "quantities": [{"quantity": "the free-energy barrier at 25 °C, in kJ/mol, as the largest rise from the separate reactants, their complex or an intermediate", "methods_and_checks": ["Each cluster is a free molecule, whose name gives the bond that breaks after a dash, or as atoms 1 and 2 of its SMILES, and one step's rate isn't a film's etch rate. The functionals' values are def2-TZVPD single points by PySCF 2.15.1, in SMD water unless another continuum is named, on B3LYP-D4's structures, which a learned potential proposed, and with B3LYP-D4's vibrations. Any CCSD(T) is Psi4 1.11's DLPNO, with MP2's correction to the basis limit and ωB97M-V's solvation. The separate reactants are the cluster alone, and the etchant with its waters, each at 1 mol/L but for water, which is pure. Every method's barrier is along the path whose top is the lowest found by ωB97M-V, though it may start from a minimum beside that path, and every method's highest free energy is on that same path, which needn't be the lowest by the other methods. These calculations missed their check against measurements. ωB97M-V's barriers are 13 kJ/mol (17%) off on average for molecules in water, and order 49 of 53 clearly different pairs rightly, but its differences are about as far off as the measured ones are large. Against films' etch rates it's 27 kJ/mol (30%) off for Si, Ge and their compounds, and 44 (54%) too low for metals' oxides. It orders only 24 of 35 clear pairs of films rightly, and wrongly makes nitride faster than silica in dilute HF, and Ge slower than Si in H₂O₂."], "members": [{"member": "Si(OH)₃–CH₃", "note": "Dissociative.", "ωB97M-V": 173.2, "PBE0-D3(BJ)": 158.8, "r²SCAN-D4": 148.5, "LC-ωPBE-D3(BJ)": 171.1, "ωB97M-V in C-PCM": 172.9}, {"member": "Si(OSiH₃)(OH)₂–CH₃", "note": "Direct. Its record lists a doubt.", "ωB97M-V": 180.4, "PBE0-D3(BJ)": 175.9, "r²SCAN-D4": 164.6, "LC-ωPBE-D3(BJ)": 179.0, "ωB97M-V in C-PCM": 182.8}, {"member": "Si(OSiH₃)₂(OH)–CH₃", "note": "Direct.", "ωB97M-V": 189.9, "PBE0-D3(BJ)": 182.8, "r²SCAN-D4": 172.9, "LC-ωPBE-D3(BJ)": 184.9, "ωB97M-V in C-PCM": 194.3}, {"member": "Si(OSiH₃)₃–CH₃", "note": "Direct.", "ωB97M-V": 194.0, "PBE0-D3(BJ)": 186.7, "r²SCAN-D4": 175.5, "LC-ωPBE-D3(BJ)": 189.5, "ωB97M-V in C-PCM": 193.4}], "agreement": {"margin": 4.0, "all methods": {"on_each_member's_sign": {"agree": 4, "disagree": 0}, "on_each_pair's_order": {"agree": 5, "disagree": 0, "too_close_to_tell": 1}}, "PBE0-D3(BJ) against ωB97M-V": {"on_each_member's_sign": {"agree": 4, "disagree": 0}, "on_each_pair's_order": {"agree": 5, "disagree": 0, "too_close_to_tell": 1}, "mean_difference": -8.32, "mean_absolute_difference_as_percent_of_the_mean_size": 4.5, "mean_absolute_difference_in_changes_between_members_as_percent_of_their_mean_size": 41.6}, "r²SCAN-D4 against ωB97M-V": {"on_each_member's_sign": {"agree": 4, "disagree": 0}, "on_each_pair's_order": {"agree": 5, "disagree": 0, "too_close_to_tell": 1}, "mean_difference": -19.0, "mean_absolute_difference_as_percent_of_the_mean_size": 10.3, "mean_absolute_difference_in_changes_between_members_as_percent_of_their_mean_size": 39.2}, "LC-ωPBE-D3(BJ) against ωB97M-V": {"on_each_member's_sign": {"agree": 4, "disagree": 0}, "on_each_pair's_order": {"agree": 6, "disagree": 0}, "mean_difference": -3.25, "mean_absolute_difference_as_percent_of_the_mean_size": 1.8, "mean_absolute_difference_in_changes_between_members_as_percent_of_their_mean_size": 18.4}, "ωB97M-V in C-PCM against ωB97M-V": {"on_each_member's_sign": {"agree": 4, "disagree": 0}, "on_each_pair's_order": {"agree": 5, "disagree": 0, "too_close_to_tell": 1}, "mean_difference": 1.48, "mean_absolute_difference_as_percent_of_the_mean_size": 1.0, "mean_absolute_difference_in_changes_between_members_as_percent_of_their_mean_size": 24.6}}}, {"quantity": "the path's highest free energy above the separate reactants at 25 °C, in kJ/mol", "methods_and_checks": ["Each cluster is a free molecule, whose name gives the bond that breaks after a dash, or as atoms 1 and 2 of its SMILES, and one step's rate isn't a film's etch rate. The functionals' values are def2-TZVPD single points by PySCF 2.15.1, in SMD water unless another continuum is named, on B3LYP-D4's structures, which a learned potential proposed, and with B3LYP-D4's vibrations. Any CCSD(T) is Psi4 1.11's DLPNO, with MP2's correction to the basis limit and ωB97M-V's solvation. The separate reactants are the cluster alone, and the etchant with its waters, each at 1 mol/L but for water, which is pure. Every method's barrier is along the path whose top is the lowest found by ωB97M-V, though it may start from a minimum beside that path, and every method's highest free energy is on that same path, which needn't be the lowest by the other methods. These calculations missed their check against measurements. ωB97M-V's barriers are 13 kJ/mol (17%) off on average for molecules in water, and order 49 of 53 clearly different pairs rightly, but its differences are about as far off as the measured ones are large. Against films' etch rates it's 27 kJ/mol (30%) off for Si, Ge and their compounds, and 44 (54%) too low for metals' oxides. It orders only 24 of 35 clear pairs of films rightly, and wrongly makes nitride faster than silica in dilute HF, and Ge slower than Si in H₂O₂."], "members": [{"member": "Si(OH)₃–CH₃", "ωB97M-V": 173.2, "PBE0-D3(BJ)": 158.8, "r²SCAN-D4": 148.5, "LC-ωPBE-D3(BJ)": 171.1, "ωB97M-V in C-PCM": 172.9}, {"member": "Si(OSiH₃)(OH)₂–CH₃", "ωB97M-V": 180.4, "PBE0-D3(BJ)": 175.9, "r²SCAN-D4": 164.6, "LC-ωPBE-D3(BJ)": 179.0, "ωB97M-V in C-PCM": 182.8}, {"member": "Si(OSiH₃)₂(OH)–CH₃", "ωB97M-V": 189.9, "PBE0-D3(BJ)": 182.8, "r²SCAN-D4": 172.9, "LC-ωPBE-D3(BJ)": 184.9, "ωB97M-V in C-PCM": 194.3}, {"member": "Si(OSiH₃)₃–CH₃", "ωB97M-V": 194.0, "PBE0-D3(BJ)": 186.7, "r²SCAN-D4": 175.5, "LC-ωPBE-D3(BJ)": 189.5, "ωB97M-V in C-PCM": 193.4}], "agreement": {"margin": 4.0, "all methods": {"on_each_member's_sign": {"agree": 4, "disagree": 0}, "on_each_pair's_order": {"agree": 5, "disagree": 0, "too_close_to_tell": 1}}, "PBE0-D3(BJ) against ωB97M-V": {"on_each_member's_sign": {"agree": 4, "disagree": 0}, "on_each_pair's_order": {"agree": 5, "disagree": 0, "too_close_to_tell": 1}, "mean_difference": -8.32, "mean_absolute_difference_as_percent_of_the_mean_size": 4.5, "mean_absolute_difference_in_changes_between_members_as_percent_of_their_mean_size": 41.6}, "r²SCAN-D4 against ωB97M-V": {"on_each_member's_sign": {"agree": 4, "disagree": 0}, "on_each_pair's_order": {"agree": 5, "disagree": 0, "too_close_to_tell": 1}, "mean_difference": -19.0, "mean_absolute_difference_as_percent_of_the_mean_size": 10.3, "mean_absolute_difference_in_changes_between_members_as_percent_of_their_mean_size": 39.2}, "LC-ωPBE-D3(BJ) against ωB97M-V": {"on_each_member's_sign": {"agree": 4, "disagree": 0}, "on_each_pair's_order": {"agree": 6, "disagree": 0}, "mean_difference": -3.25, "mean_absolute_difference_as_percent_of_the_mean_size": 1.8, "mean_absolute_difference_in_changes_between_members_as_percent_of_their_mean_size": 18.4}, "ωB97M-V in C-PCM against ωB97M-V": {"on_each_member's_sign": {"agree": 4, "disagree": 0}, "on_each_pair's_order": {"agree": 5, "disagree": 0, "too_close_to_tell": 1}, "mean_difference": 1.48, "mean_absolute_difference_as_percent_of_the_mean_size": 1.0, "mean_absolute_difference_in_changes_between_members_as_percent_of_their_mean_size": 24.6}}}, {"quantity": "the free energy of the whole reaction with the neutral reagent, between separate molecules with no explicit water at 25 °C, in kJ/mol", "methods_and_checks": ["Each cluster is a free molecule, whose name gives the bond that breaks after a dash, or as atoms 1 and 2 of its SMILES, and one step's rate isn't a film's etch rate. The functionals' values are def2-TZVPD single points by PySCF 2.15.1, in SMD water unless another continuum is named, on B3LYP-D4's structures, which a learned potential proposed, and with B3LYP-D4's vibrations. Any CCSD(T) is Psi4 1.11's DLPNO, with MP2's correction to the basis limit and ωB97M-V's solvation. The separate reactants are the cluster alone, and the etchant with its waters, each at 1 mol/L but for water, which is pure.", "Against eight measured equilibria, ωB97M-V's net reactions are 28 kJ/mol (109%) too favourable for the four in which HF replaces a borate's OH, and 6 (47%) off on average for the rest."], "members": [{"member": "Si(OH)₃–CH₃", "ωB97M-V": -91.8, "PBE0-D3(BJ)": -86.7, "r²SCAN-D4": -95.3, "LC-ωPBE-D3(BJ)": -88.9, "CCSD(T)": -94.4, "ωB97M-V in C-PCM": -102.0}, {"member": "Si(OSiH₃)(OH)₂–CH₃", "ωB97M-V": -91.3, "PBE0-D3(BJ)": -86.6, "r²SCAN-D4": -93.6, "LC-ωPBE-D3(BJ)": -90.6, "CCSD(T)": -93.2, "ωB97M-V in C-PCM": -96.7}, {"member": "Si(OSiH₃)₂(OH)–CH₃", "ωB97M-V": -92.2, "PBE0-D3(BJ)": -87.0, "r²SCAN-D4": -94.0, "LC-ωPBE-D3(BJ)": -91.6, "CCSD(T)": -94.1, "ωB97M-V in C-PCM": -96.9}, {"member": "Si(OSiH₃)₃–CH₃", "ωB97M-V": -88.2, "PBE0-D3(BJ)": -82.3, "r²SCAN-D4": -89.9, "LC-ωPBE-D3(BJ)": -87.1, "CCSD(T)": -90.4, "ωB97M-V in C-PCM": -92.3}], "agreement": {"margin": 4.0, "all methods": {"on_each_member's_sign": {"agree": 4, "disagree": 0}, "on_each_pair's_order": {"agree": 0, "disagree": 0, "too_close_to_tell": 6}}, "PBE0-D3(BJ) against ωB97M-V": {"on_each_member's_sign": {"agree": 4, "disagree": 0}, "on_each_pair's_order": {"agree": 0, "disagree": 0, "too_close_to_tell": 6}, "mean_difference": 5.23, "mean_absolute_difference_as_percent_of_the_mean_size": 5.7, "mean_absolute_difference_in_changes_between_members_as_percent_of_their_mean_size": null}, "r²SCAN-D4 against ωB97M-V": {"on_each_member's_sign": {"agree": 4, "disagree": 0}, "on_each_pair's_order": {"agree": 0, "disagree": 0, "too_close_to_tell": 6}, "mean_difference": -2.32, "mean_absolute_difference_as_percent_of_the_mean_size": 2.6, "mean_absolute_difference_in_changes_between_members_as_percent_of_their_mean_size": null}, "LC-ωPBE-D3(BJ) against ωB97M-V": {"on_each_member's_sign": {"agree": 4, "disagree": 0}, "on_each_pair's_order": {"agree": 0, "disagree": 0, "too_close_to_tell": 6}, "mean_difference": 1.33, "mean_absolute_difference_as_percent_of_the_mean_size": 1.5, "mean_absolute_difference_in_changes_between_members_as_percent_of_their_mean_size": null}, "CCSD(T) against ωB97M-V": {"on_each_member's_sign": {"agree": 4, "disagree": 0}, "on_each_pair's_order": {"agree": 0, "disagree": 0, "too_close_to_tell": 6}, "mean_difference": -2.15, "mean_absolute_difference_as_percent_of_the_mean_size": 2.4, "mean_absolute_difference_in_changes_between_members_as_percent_of_their_mean_size": null}, "ωB97M-V in C-PCM against ωB97M-V": {"on_each_member's_sign": {"agree": 4, "disagree": 0}, "on_each_pair's_order": {"agree": 0, "disagree": 0, "too_close_to_tell": 6}, "mean_difference": -6.1, "mean_absolute_difference_as_percent_of_the_mean_size": 6.7, "mean_absolute_difference_in_changes_between_members_as_percent_of_their_mean_size": null}}}]}